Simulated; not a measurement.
{"formula": "Sr5Al2Sb6", "space_group": "Pnma", "property": "point defect", "of": {"defect": "Al vacancy", "site": ["Al", "4c", 0.3114, 0.25, 0.799]}, "method": {"name": "r²SCAN+rVV10 supercell at one k-point, searched from several starting structures in PBEsol, corrected for its size, and set against HSE06's band edges", "program": "VASP 6.6.1, with our DFT code for the band edges and the permittivity, and pydefect 0.10.1 for the correction"}, "notes": ["Charges from +3 to −3 were calculated, in a supercell of 52 atoms whose images lie 10.4 Å apart. There, at one mean-value k-point, away from Γ, VASP relaxed 28 defect structures with PBEsol, and then, with r²SCAN+rVV10, the best at each charge that the defect held. A relaxation stops, often at its first step in the second functional, once it is predicted to gain under 4 meV more in the first or 8 meV in the second, and that gain is counted. One that runs out of steps may have up to 50 meV left. The size correction (after Kumagai and Oba) uses a static permittivity of 16 to 21 by axis. Of two sites it is on the one that is lowest at a charge of +1, by 0.24 eV in PBEsol. Its other charges were started only there, and on another site its levels may differ.", "Two or more of the vacancy's holes can bond the anions around it in many ways, and the search began from few of those. In our tests on cations' vacancies a wider one lowered some states by over 1 eV, and changed the stable charges of 25 of 38, mostly by adding a positive one low in the gap. So at the charges that hold that many holes the energy may be too high, and a stable charge or a level may be missing or wrong. Whether a charge more positive than −2 is stable isn't known, since that turns on an energy that this method can't give.", "Each charge's spin was chosen at a k-point that splits degenerate levels, and in PBEsol unless another came close there, so a higher one may be the true one. Only the nearest neighbours are listed, so longer bonds may be left out.", "The remaining notes are on the crystal's structure and ground state.", "Without spin–orbit coupling, a narrow gap in r²SCAN+rVV10 of a compound of Sb, Te, Hg or Tl can be too wide as well as too narrow."], "caution": "Some of these results are doubtful; see the notes after them.", "structure": {"cell": {"a": 12.142, "b": 10.366, "c": 13.404}, "sites": [["Sr", "4c", 0.1618, 0.25, 0.1862], ["Sr", "8d", 0.0804, 0.0257, 0.763], ["Sr", "8d", 0.1688, 0.0212, 0.4648], ["Al", "4c", 0.3114, 0.25, 0.799], ["Al", "4c", 0.4216, 0.25, 0.5665], ["Sb", "4c", 0.1491, 0.25, 0.9359], ["Sb", "4c", 0.3549, 0.25, 0.3779], ["Sb", "4c", 0.4542, 0.25, 0.1213], ["Sb", "4c", 0.5018, 0.25, 0.9095], ["Sb", "8d", 0.1731, 0.5557, 0.1703]], "relaxed_in": "r²SCAN+rVV10", "starting_structure": "a calculated one from the Materials Project"}, "values": {"host_band_gap_eV": 1.29, "stable_charges": null, "transition_levels": [{"charges": "-2/-3", "above_valence_band_eV": null, "below_conduction_band_eV": null}], "formation_energy_with_fermi_level_at_valence_band_top_eV": {"-2": null, "-3": 3.25}, "formation_energy_with_fermi_level_in_mid_gap_eV": null, "growth_for_these_energies": {"favours_the_defect": "most", "chemical_potentials_from_elements_at_0_K_eV": {"Al": -0.49}, "in_equilibrium_with": ["solid Sr₂Sb₃ from the Materials Project", "solid Sr₃AlSb₃ from the Materials Project"]}, "opposite_growth": {"chemical_potentials_from_elements_at_0_K_eV": {"Al": -0.28}, "in_equilibrium_with": ["solid Sr₃Al₂Sb₄ (structure by analogy)", "solid Sr₃AlSb₃ from the Materials Project"], "adds_to_formation_energy_eV": 0.21}}, "ground_state": {"method": "r²SCAN+rVV10", "program": "our DFT code", "energy_above_hull_meV_per_atom": 0, "magnetic_order": "none"}, "notes_on_the_results": {"notes": ["Aligned by the mean electrostatic potential, HSE06's valence-band top lies 0.16 eV below r²SCAN+rVV10's, and its conduction-band bottom 0.08 eV above r²SCAN+rVV10's, whose gap is 1.05 eV with the supercell's settings. These values leave out spin–orbit coupling, which narrows the ground state's gap by 0.07 eV. Unless it is said below, a deep level stays put while those edges move, so its depth changes by that edge's shift.", "The level (−2/−3) isn't settled: at a charge of −2, its hole might trap itself in so polar a crystal, and no distortion that would trap it was calculated. Whatever that state's energy, the charges −1 and −3 cross 0.65 eV above the valence-band top and 0.64 eV below the conduction-band bottom. It isn't known whether the defect can turn positive.", "At a charge of −1, its 4 nearest Sb (at first 2.66 to 2.75 Å away) move by up to 0.2 Å outwards and 0.4 Å inwards, and two Sb have formed a bond of 3.02 Å. At a charge of −3, its 4 nearest Sb (at first 2.66 to 2.75 Å away) move by up to 0.2 Å outwards. At a charge of 0 the defect has the localised hole. 40% of its orbital is on one Sb, with 12% on another Sb nearby. The first Sb's bond to Sb, of 2.88 Å, shortens by 0.02 Å, and its 6 bonds to Sr, of 3.33 to 3.44 Å, lengthen by between 0.02 and 0.11 Å.", "At a charge of +1 it or the atoms near it can rearrange, but the best such structure that was found misses being stable by 0.08 eV where it comes nearest: one Sb atom nearby moves 1.6 Å towards the site, and then has 1 Al at 2.84 Å, 2 Sb at 2.89 to 3.01 Å and 1 Sr at 3.41 Å.", "The following capture's numbers are only for information, and aren't settled, since the energy of one of its two charges isn't. At a charge of 0 the defect can capture an electron from the conduction-band bottom, which frees 0.93 eV. The atoms then move, by 2.8 amu^½ Å in mass-weighted distance, and give 0.21 eV to phonons, so the emission peaks at 0.72 eV. Of that relaxation, 0.08 eV is the correction for the cell's size, mostly for the ions' polarisation beyond it. The motion and its forces are only those within the cell. By the forces that set off that motion, the phonons' mean energy is 14 meV, and so the Huang–Rhys factor is 15. That makes the band 0.12 eV wide at half its height in the cold, and 0.25 eV at 300 K. The two states' parabolas cross 0.63 eV up, which is the classical barrier to capture without light. Any error in HSE06's gap passes into these energies.", "The spin isn't settled, since with two unpaired electrons the charge of −1 lies only about 0.06 eV higher than with none. Not every starting structure settled in the search for a distortion that traps a hole at a charge of −1, so a lower state at a charge of 0 may have been missed.", "These further numbers aren't settled. A state at a charge of −2 isn't counted, since a carrier might trap itself more deeply. If it is counted, then by r²SCAN+rVV10's own states, at +3, +2, +1, 0, −1, −2 and −3, without the trapped one, (−1/−2) lies 0.54 eV above the valence-band top, and (−2/−3) lies 0.53 eV below the conduction-band bottom. The formation energy in mid-gap is then 1.19 eV, under the conditions of growth that favour the defect most.", "These numbers aren't settled, and are only for information. The charges that came out stable are 0, −1 and −3. With the Fermi level at the valence-band top, the formation energy came out at 1.84 eV at a charge of +3, 1.79 eV at +2, 1.66 eV at +1, 1.58 eV at 0, 1.95 eV at −1 and 3.06 eV or less at −2. A bound isn't a run's energy, but that of the next charge with a weakly bound carrier added. A localised carrier's energy is from an orbital of the distorted cell without it, and moves with its band edge from r²SCAN to HSE06. Counted from the valence-band top, the runs put the level (0/−1) at 0.37 eV and the level (−1/−3) at 0.65 eV. In mid-gap the formation energy came out at 1.30 eV.", "With the Fermi level less than 0.21 eV below the conduction-band bottom its energy is below zero, so it would form until it had pushed the Fermi level back.", "Another form of this crystal is 2 meV per atom lower, so this one may be unstable to a distortion that this supercell can't hold."], "on_the_method": {"known_error": "This sort of defect wasn't checked systematically, but donors' levels deeper than 0.1 eV were 0.4 eV from measured ones on average, and anion vacancies' 0.6 eV; formation energies were 0.5 eV off for Schottky and Frenkel pairs, nearly all in halides, and a like calculation of neutral oxygen vacancies was 0.8 eV off."}}, "run_times": {"this_property": ["Our DFT code, r²SCAN single point, 2 runs (52 atoms): 15 s (8 k-points) and 30 s (24 k-points) on 16 vCPUs (AMD EPYC).", "Our DFT code, r²SCAN single point with band energies, 4 runs (52 atoms): from 29 s (3×3×3 k-mesh, bands at 4 k-points) to 73 s (8 k-points, bands at 43 k-points) on 16 vCPUs (AMD EPYC), summing to 3.2 min.", "Our DFT code, HSE06 single point with band energies (52 atoms, 4 k-points, bands at 2 k-points): 38 min on 32 vCPUs (AMD EPYC).", "Our DFT code, r²SCAN DFPT Γ-point phonons, permittivity and Born charges with their ground state (52 atoms, 3×3×3 k-mesh, further k-points of its own for the field's response): 17 min on 16 vCPUs (AMD EPYC).", "pydefect, finite-size charge corrections, 36 runs: 2 to 4 s each on 4 vCPUs (AMD EPYC), summing to 97 s.", "Its runs, timed or not, include those on the perfect crystal, and any on an element, but not those behind its hull of competing phases."]}}